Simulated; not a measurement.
{"material": "amorphous Tb₀.₉Ta₀.₁O₁.₃₇N₀.₁₅ on GaN", "family": "amorphous insulators on GaN and silicon carbide", "design": {"channel": "GaN", "host": "Tb", "guest": "Ta", "share": 0.1, "nitrogen": 0.1}, "what": "one periodic stack of amorphous Tb₀.₉Ta₀.₁O₁.₃₇N₀.₁₅ and GaN(0001), with two interfaces", "formula": "Ga120Ta4Tb37H18N127O64", "method": "Quenched from the melt with the learned potential PET-MAD, and partly relaxed in r²SCAN (our DFT code) with the channel's inner planes held. The barriers use this stack's line-up, HSE06 edges for the channel, and dielectric-dependent PBE0 edges for the vibrating glass. The channel is two mirrored halves, whose backs are capped with hydrogen and face each other across a gap.", "check_against_measurements": {"summary": "Barriers for holes were compared with 18 photoemission values from three groups, mostly of simple oxides on GaN. A change of insulator within one group's values was 0.63 eV off, against 1.03 eV for predicting no change, but among the metal oxides alone it was hardly better than predicting no change. Barriers for electrons failed the same check (1.6 eV off, no better than no change), and oxynitrides, the interface's own dipole and the other properties are unchecked.", "properties": {"barrier for holes": {"bar": "missed, with an error in a change of 0.63 eV, where 0.5 was allowed and predicting no change gives 1.03", "least_change_taken_as_resolved": "0.65 eV"}}, "failed": {"barrier for electrons": "an error in a change of 1.63 eV, against a bar of 0.50 and 1.60 for predicting no change"}}, "known_limit": "Against 12 measured cases on GaN and SiC, ten of this method's conduction edges were within about 0.8 eV, as often high as low. MgO's was about 3 eV too low, and that of an oxide of Al and Ti 1.5 eV too high. So a change in the barrier for electrons between insulators was no better than predicting none. Where our DFT code holds a lanthanide's 4f shell in the core, it uses pslibrary's PAW files with an added f projector. That projector was set by agreement with VASP, so a repeat in VASP isn't wholly independent.", "caveats": ["The learned potential treated Tb as Y. DFT has Tb with its 4f shell in the core, so the edges leave out any 4f levels.", "By our own rule, a cell is partly crystallised if its cations' strongest Bragg peak is over half a perfect crystal's. Glassy ones have 0.15 to 0.4 of it, and some lie between.", "The hybrid's gaps of these glasses can miss those of real films by about 2 eV either way. Silica's is 9.9 eV against a measured 8.9 (Afanas'ev and Stesmans, 2000), and MgO's barriers on GaN are 2.3 eV for holes and 0.1 for electrons, against a measured 1.2 and 2.8 (Supardan and colleagues, 2019)."], "quench_ps": 13.8, "partly_crystallised": false, "strongest_bragg_peak_of_the_cations": 0.342, "barriers_ev": {"electrons": 0.77, "holes": 0.752}, "r2scan_gap_at_one_k_point_ev": 2.0, "largest_force_left_ev_angstrom": 0.212, "structure_from_learned_potential": {"lattice_angstrom": [[9.567, 5.524, 0.0], [-9.567, 5.524, 0.0], [0.0, 0.0, 46.459]], "sites_fractional": [["Ga", 0.0023, 0.4978, 0.6055], ["Ga", 0.1666, 0.828, 0.6015], ["Ga", 0.9983, 0.9967, 0.6016], ["Ga", 0.1619, 0.3252, 0.6032], ["Ga", 0.3323, 0.656, 0.6039], ["Ga", 0.3268, 0.1617, 0.6053], ["Ga", 0.5008, 0.4968, 0.6074], ["Ga", 0.6667, 0.8355, 0.6085], ["Ga", 0.4957, 0.9956, 0.5951], ["Ga", 0.6588, 0.3273, 0.6043], ["Ga", 0.8364, 0.6617, 0.6055], ["Ga", 0.8309, 0.1666, 0.6055], ["N", 0.1677, 0.6607, 0.5896], ["N", 0.3314, 0.9994, 0.5887], ["N", 0.1656, 0.1622, 0.5888], ["N", 0.3338, 0.4915, 0.5902], ["N", 0.4988, 0.8285, 0.591], ["N", 0.4947, 0.3295, 0.591], ["N", 0.6672, 0.6674, 0.593], ["N", 0.8285, 0.9989, 0.591], ["N", 0.6647, 0.1635, 0.5899], ["N", 0.831, 0.4925, 0.591], ["N", 0.9985, 0.8277, 0.5895], ["N", 0.996, 0.3299, 0.5905], ["Ga", 0.1665, 0.6648, 0.5479], ["Ga", 0.3313, 0.0007, 0.5466], ["Ga", 0.167, 0.1666, 0.5476], ["Ga", 0.3339, 0.4981, 0.5484], ["Ga", 0.5004, 0.8301, 0.5476], ["Ga", 0.4989, 0.3334, 0.5488], ["Ga", 0.6666, 0.6666, 0.5498], ["Ga", 0.8318, 0.9997, 0.5487], ["Ga", 0.6691, 0.1688, 0.5472], ["Ga", 0.8337, 0.4996, 0.5488], ["Ga", 0.9988, 0.832, 0.5478], ["Ga", 0.9996, 0.3333, 0.5484], ["N", 0.0, 0.5, 0.5342], ["N", 0.1667, 0.8333, 0.5342], ["N", 0.0, 0.0, 0.5342], ["N", 0.1667, 0.3333, 0.5342], ["N", 0.3333, 0.6667, 0.5342], ["N", 0.3333, 0.1667, 0.5342], ["N", 0.5, 0.5, 0.5342], ["N", 0.6667, 0.8333, 0.5342], ["N", 0.5, 0.0, 0.5342], ["N", 0.6667, 0.3333, 0.5342], ["N", 0.8333, 0.6667, 0.5342], ["N", 0.8333, 0.1667, 0.5342], ["Ga", 0.0, 0.5, 0.4921], ["Ga", 0.1667, 0.8333, 0.4921], ["Ga", 0.0, 0.0, 0.4921], ["Ga", 0.1667, 0.3333, 0.4921], ["Ga", 0.3333, 0.6667, 0.4921], ["Ga", 0.3333, 0.1667, 0.4921], ["Ga", 0.5, 0.5, 0.4921], ["Ga", 0.6667, 0.8333, 0.4921], ["Ga", 0.5, 0.0, 0.4921], ["Ga", 0.6667, 0.3333, 0.4921], ["Ga", 0.8333, 0.6667, 0.4921], ["Ga", 0.8333, 0.1667, 0.4921], ["N", 0.1667, 0.6667, 0.4783], ["N", 0.3333, 1.0, 0.4783], ["N", 0.1667, 0.1667, 0.4783], ["N", 0.3333, 0.5, 0.4783], ["N", 0.5, 0.8333, 0.4783], ["N", 0.5, 0.3333, 0.4783], ["N", 0.6667, 0.6667, 0.4783], ["N", 0.8333, 1.0, 0.4783], ["N", 0.6667, 0.1667, 0.4783], ["N", 0.8333, 0.5, 0.4783], ["N", 0.0, 0.8333, 0.4783], ["N", 1.0, 0.3333, 0.4783], ["Ga", 0.1667, 0.6667, 0.4362], ["Ga", 0.3333, 1.0, 0.4362], ["Ga", 0.1667, 0.1667, 0.4362], ["Ga", 0.3333, 0.5, 0.4362], ["Ga", 0.5, 0.8333, 0.4362], ["Ga", 0.5, 0.3333, 0.4362], ["Ga", 0.6667, 0.6667, 0.4362], ["Ga", 0.8333, 1.0, 0.4362], ["Ga", 0.6667, 0.1667, 0.4362], ["Ga", 0.8333, 0.5, 0.4362], ["Ga", 0.0, 0.8333, 0.4362], ["Ga", 1.0, 0.3333, 0.4362], ["N", 0.0, 0.5, 0.4224], ["N", 0.1667, 0.8333, 0.4224], ["N", 0.0, 0.0, 0.4224], ["N", 0.1667, 0.3333, 0.4224], ["N", 0.3333, 0.6667, 0.4224], ["N", 0.3333, 0.1667, 0.4224], ["N", 0.5, 0.5, 0.4224], ["N", 0.6667, 0.8333, 0.4224], ["N", 0.5, 0.0, 0.4224], ["N", 0.6667, 0.3333, 0.4224], ["N", 0.8333, 0.6667, 0.4224], ["N", 0.8333, 0.1667, 0.4224], ["Ga", 0.0, 0.5, 0.3803], ["Ga", 0.1667, 0.8333, 0.3803], ["Ga", 0.0, 0.0, 0.3803], ["Ga", 0.1667, 0.3333, 0.3803], ["Ga", 0.3333, 0.6667, 0.3803], ["Ga", 0.3333, 0.1667, 0.3803], ["Ga", 0.5, 0.5, 0.3803], ["Ga", 0.6667, 0.8333, 0.3803], ["Ga", 0.5, 0.0, 0.3803], ["Ga", 0.6667, 0.3333, 0.3803], ["Ga", 0.8333, 0.6667, 0.3803], ["Ga", 0.8333, 0.1667, 0.3803], ["N", 0.1667, 0.6667, 0.3665], ["N", 0.3333, 1.0, 0.3665], ["N", 0.1667, 0.1667, 0.3665], ["N", 0.3333, 0.5, 0.3665], ["N", 0.5, 0.8333, 0.3665], ["N", 0.5, 0.3333, 0.3665], ["N", 0.6667, 0.6667, 0.3665], ["N", 0.8333, 1.0, 0.3665], ["N", 0.6667, 0.1667, 0.3665], ["N", 0.8333, 0.5, 0.3665], ["N", 0.0, 0.8333, 0.3665], ["N", 1.0, 0.3333, 0.3665], ["H", 0.3333, 1.0, 0.3446], ["H", 0.1667, 0.1667, 0.3446], ["H", 0.3333, 0.5, 0.3446], ["H", 0.5, 0.8333, 0.3446], ["H", 0.6667, 0.6667, 0.3446], ["H", 0.6667, 0.1667, 0.3446], ["H", 0.8333, 0.5, 0.3446], ["H", 0.0, 0.8333, 0.3446], ["H", 1.0, 0.3333, 0.3446], ["Ga", 0.0104, 0.5071, 0.0006], ["Ga", 0.1614, 0.8311, 0.0028], ["Ga", 0.0028, 0.9957, 0.9941], ["Ga", 0.198, 0.3458, 0.9968], ["Ga", 0.3396, 0.685, 0.9982], ["Ga", 0.3429, 0.162, 0.0028], ["Ga", 0.4859, 0.4984, 0.9962], ["Ga", 0.6678, 0.8383, 0.9987], ["Ga", 0.5061, 0.0235, 0.0022], ["Ga", 0.6821, 0.3576, 0.9999], ["Ga", 0.8083, 0.6406, 0.9998], ["Ga", 0.8436, 0.1766, 0.9986], ["N", 0.1721, 0.6718, 0.0148], ["N", 0.3282, 0.995, 0.017], ["N", 0.1711, 0.1635, 0.0105], ["N", 0.3378, 0.5185, 0.015], ["N", 0.5062, 0.8509, 0.0126], ["N", 0.5017, 0.3368, 0.0131], ["N", 0.6557, 0.6641, 0.0127], ["N", 0.8419, 0.0062, 0.0115], ["N", 0.6797, 0.184, 0.0133], ["N", 0.8473, 0.5043, 0.0172], ["N", 0.9855, 0.8245, 0.0114], ["N", 0.0173, 0.3389, 0.0112], ["Ga", 0.1678, 0.6666, 0.0562], ["Ga", 0.3326, 0.999, 0.0578], ["Ga", 0.1657, 0.1658, 0.0546], ["Ga", 0.334, 0.5026, 0.0557], ["Ga", 0.5003, 0.8346, 0.0552], ["Ga", 0.5008, 0.335, 0.0556], ["Ga", 0.6643, 0.6659, 0.055], ["Ga", 0.8351, 0.0009, 0.0543], ["Ga", 0.6697, 0.1699, 0.0557], ["Ga", 0.8353, 0.5007, 0.0574], ["Ga", 0.9965, 0.832, 0.0547], ["Ga", 0.0032, 0.3346, 0.0545], ["N", 0.0, 0.5, 0.0697], ["N", 0.1667, 0.8333, 0.0697], ["N", 0.0, 0.0, 0.0697], ["N", 0.1667, 0.3333, 0.0697], ["N", 0.3333, 0.6667, 0.0697], ["N", 0.3333, 0.1667, 0.0697], ["N", 0.5, 0.5, 0.0697], ["N", 0.6667, 0.8333, 0.0697], ["N", 0.5, 0.0, 0.0697], ["N", 0.6667, 0.3333, 0.0697], ["N", 0.8333, 0.6667, 0.0697], ["N", 0.8333, 0.1667, 0.0697], ["Ga", 0.0, 0.5, 0.1118], ["Ga", 0.1667, 0.8333, 0.1118], ["Ga", 0.0, 0.0, 0.1118], ["Ga", 0.1667, 0.3333, 0.1118], ["Ga", 0.3333, 0.6667, 0.1118], ["Ga", 0.3333, 0.1667, 0.1118], ["Ga", 0.5, 0.5, 0.1118], ["Ga", 0.6667, 0.8333, 0.1118], ["Ga", 0.5, 0.0, 0.1118], ["Ga", 0.6667, 0.3333, 0.1118], ["Ga", 0.8333, 0.6667, 0.1118], ["Ga", 0.8333, 0.1667, 0.1118], ["N", 0.1667, 0.6667, 0.1256], ["N", 0.3333, 1.0, 0.1256], ["N", 0.1667, 0.1667, 0.1256], ["N", 0.3333, 0.5, 0.1256], ["N", 0.5, 0.8333, 0.1256], ["N", 0.5, 0.3333, 0.1256], ["N", 0.6667, 0.6667, 0.1256], ["N", 0.8333, 1.0, 0.1256], ["N", 0.6667, 0.1667, 0.1256], ["N", 0.8333, 0.5, 0.1256], ["N", 0.0, 0.8333, 0.1256], ["N", 1.0, 0.3333, 0.1256], ["Ga", 0.1667, 0.6667, 0.1677], ["Ga", 0.3333, 1.0, 0.1677], ["Ga", 0.1667, 0.1667, 0.1677], ["Ga", 0.3333, 0.5, 0.1677], ["Ga", 0.5, 0.8333, 0.1677], ["Ga", 0.5, 0.3333, 0.1677], ["Ga", 0.6667, 0.6667, 0.1677], ["Ga", 0.8333, 1.0, 0.1677], ["Ga", 0.6667, 0.1667, 0.1677], ["Ga", 0.8333, 0.5, 0.1677], ["Ga", 0.0, 0.8333, 0.1677], ["Ga", 1.0, 0.3333, 0.1677], ["N", 0.0, 0.5, 0.1815], ["N", 0.1667, 0.8333, 0.1815], ["N", 0.0, 0.0, 0.1815], ["N", 0.1667, 0.3333, 0.1815], ["N", 0.3333, 0.6667, 0.1815], ["N", 0.3333, 0.1667, 0.1815], ["N", 0.5, 0.5, 0.1815], ["N", 0.6667, 0.8333, 0.1815], ["N", 0.5, 0.0, 0.1815], ["N", 0.6667, 0.3333, 0.1815], ["N", 0.8333, 0.6667, 0.1815], ["N", 0.8333, 0.1667, 0.1815], ["Ga", 0.0, 0.5, 0.2236], ["Ga", 0.1667, 0.8333, 0.2236], ["Ga", 0.0, 0.0, 0.2236], ["Ga", 0.1667, 0.3333, 0.2236], ["Ga", 0.3333, 0.6667, 0.2236], ["Ga", 0.3333, 0.1667, 0.2236], ["Ga", 0.5, 0.5, 0.2236], ["Ga", 0.6667, 0.8333, 0.2236], ["Ga", 0.5, 0.0, 0.2236], ["Ga", 0.6667, 0.3333, 0.2236], ["Ga", 0.8333, 0.6667, 0.2236], ["Ga", 0.8333, 0.1667, 0.2236], ["N", 0.1667, 0.6667, 0.2374], ["N", 0.3333, 1.0, 0.2374], ["N", 0.1667, 0.1667, 0.2374], ["N", 0.3333, 0.5, 0.2374], ["N", 0.5, 0.8333, 0.2374], ["N", 0.5, 0.3333, 0.2374], ["N", 0.6667, 0.6667, 0.2374], ["N", 0.8333, 1.0, 0.2374], ["N", 0.6667, 0.1667, 0.2374], ["N", 0.8333, 0.5, 0.2374], ["N", 0.0, 0.8333, 0.2374], ["N", 1.0, 0.3333, 0.2374], ["H", 0.3333, 1.0, 0.2593], ["H", 0.1667, 0.1667, 0.2593], ["H", 0.3333, 0.5, 0.2593], ["H", 0.5, 0.8333, 0.2593], ["H", 0.6667, 0.6667, 0.2593], ["H", 0.6667, 0.1667, 0.2593], ["H", 0.8333, 0.5, 0.2593], ["H", 0.0, 0.8333, 0.2593], ["H", 1.0, 0.3333, 0.2593], ["O", 0.5607, 0.5423, 0.7833], ["O", 0.8512, 0.2482, 0.7845], ["Tb", 0.3316, 0.4072, 0.7941], ["Tb", 0.1965, 0.1938, 0.7313], ["Tb", 0.3452, 0.8033, 0.7927], ["O", 0.1376, 0.0716, 0.8123], ["O", 0.5856, 0.9051, 0.7909], ["Tb", 0.5388, 0.1934, 0.8781], ["Tb", 0.64, 0.3996, 0.8002], ["O", 0.0046, 0.8046, 0.8499], ["O", 0.6353, 0.2942, 0.6435], ["O", 0.4123, 0.9814, 0.8258], ["Ta", 0.5294, 0.5446, 0.8789], ["Tb", 0.8774, 0.3728, 0.931], ["O", 0.0956, 0.7467, 0.701], ["Tb", 0.3486, 0.108, 0.7941], ["O", 0.4225, 0.2993, 0.8214], ["Tb", 0.5227, 0.3251, 0.9432], ["O", 0.0165, 0.5071, 0.6455], ["Tb", 0.2761, 0.5268, 0.9338], ["O", 0.8417, 0.8716, 0.8106], ["O", 0.8598, 0.5691, 0.8096], ["O", 0.7223, 0.9356, 0.8937], ["O", 0.6079, 0.1931, 0.6996], ["O", 0.1252, 0.3181, 0.8295], ["Tb", 0.2382, 0.2085, 0.8514], ["O", 0.3163, 0.1335, 0.9287], ["O", 0.1657, 0.6971, 0.8232], ["O", 0.4674, 0.1096, 0.9693], ["O", 0.151, 0.3355, 0.7652], ["O", 0.9947, 0.4541, 0.8497], ["Tb", 0.6123, 0.7409, 0.8048], ["N", 0.6482, 0.7095, 0.7208], ["O", 0.6557, 0.2645, 0.9172], ["O", 0.903, 0.398, 0.7129], ["N", 0.4882, 0.6483, 0.9065], ["Ta", 0.5216, 0.8201, 0.8868], ["O", 0.8951, 0.7752, 0.7534], ["O", 0.0589, 0.5774, 0.7598], ["Ta", 0.8304, 0.8865, 0.7286], ["O", 0.3086, 0.1333, 0.6445], ["O", 0.2635, 0.0686, 0.7042], ["O", 0.1916, 0.8326, 0.6401], ["O", 0.4841, 0.9708, 0.8975], ["O", 0.5698, 0.1806, 0.7805], ["O", 0.3989, 0.3688, 0.7042], ["Tb", 0.1197, 0.9381, 0.6677], ["O", 0.3358, 0.6284, 0.6426], ["Tb", 0.5702, 0.4856, 0.7349], ["Tb", 0.8606, 0.9034, 0.8579], ["O", 0.3606, 0.6151, 0.8061], ["O", 0.6719, 0.8451, 0.9599], ["Tb", 0.2334, 0.5622, 0.8465], ["O", 0.5608, 0.7742, 0.8508], ["O", 0.9987, 0.9956, 0.6405], ["O", 0.845, 0.6444, 0.6448], ["O", 0.3131, 0.0849, 0.8705], ["O", 0.9058, 0.5621, 0.9053], ["O", 0.366, 0.4607, 0.8571], ["O", 0.2135, 0.9073, 0.7728], ["Tb", 0.2312, 0.8665, 0.8604], ["O", 0.7071, 0.6391, 0.8606], ["O", 0.1642, 0.8414, 0.9636], ["Tb", 0.9686, 0.1343, 0.668], ["O", 0.8127, 0.1685, 0.6462], ["N", 0.7173, 0.4985, 0.9664], ["Tb", 0.9841, 0.4711, 0.8], ["Tb", 0.4847, 0.769, 0.7161], ["Tb", 0.9677, 0.6958, 0.9418], ["Tb", 0.9127, 0.6077, 0.7309], ["Tb", 0.4649, 0.2511, 0.6758], ["O", 0.3725, 0.7978, 0.7477], ["O", 0.4089, 0.8807, 0.6883], ["Tb", 0.9739, 0.2589, 0.8672], ["O", 0.7238, 0.4316, 0.7547], ["N", 0.0083, 0.9866, 0.9507], ["Tb", 0.2063, 0.6841, 0.6669], ["O", 0.0655, 0.3819, 0.9084], ["O", 0.9661, 0.0518, 0.7517], ["Tb", 0.9758, 0.133, 0.7954], ["O", 0.3708, 0.2738, 0.7621], ["O", 0.7285, 0.5213, 0.698], ["N", 0.3448, 0.4076, 0.9634], ["N", 0.0472, 0.0917, 0.8861], ["Tb", 0.7192, 0.2382, 0.7414], ["O", 0.1096, 0.2805, 0.7011], ["O", 0.5074, 0.4898, 0.648], ["Tb", 0.3501, 0.9321, 0.9394], ["Tb", 0.9991, 0.8133, 0.798], ["Tb", 0.6235, 0.0308, 0.6736], ["Tb", 0.1071, 0.4442, 0.7303], ["Tb", 0.3047, 0.4437, 0.6696], ["O", 0.7132, 0.99, 0.7123], ["Tb", 0.2706, 0.8954, 0.7263], ["O", 0.0107, 0.5355, 0.9609], ["O", 0.1405, 0.298, 0.6422], ["O", 0.2806, 0.5816, 0.702], ["Tb", 0.82, 0.428, 0.6686], ["Tb", 0.8812, 0.5742, 0.8595], ["O", 0.8429, 0.1895, 0.9585], ["Ta", 0.1289, 0.0322, 0.9173], ["O", 0.6613, 0.8501, 0.6486], ["O", 0.6809, 0.2925, 0.8416], ["N", 0.9215, 0.9071, 0.6944], ["O", 0.3365, 0.7164, 0.9578], ["Tb", 0.6561, 0.1007, 0.8139], ["O", 0.5141, 0.3857, 0.8957], ["O", 0.3102, 0.724, 0.8792], ["Tb", 0.7127, 0.6918, 0.6704], ["O", 0.1294, 0.8629, 0.9083], ["O", 0.8373, 0.0883, 0.838], ["Tb", 0.8205, 0.0063, 0.9367]]}, "structure_after_r2scan": {"lattice_angstrom": [[9.567, 5.524, 0.0], [-9.567, 5.524, 0.0], [0.0, 0.0, 46.459]], "sites_fractional": [["Ga", 0.0018, 0.4973, 0.6061], ["Ga", 0.1628, 0.8269, 0.6013], ["Ga", 0.9935, 0.9925, 0.6042], ["Ga", 0.1589, 0.3216, 0.6046], ["Ga", 0.3304, 0.6549, 0.6034], ["Ga", 0.3279, 0.1611, 0.6046], ["Ga", 0.4962, 0.4913, 0.6069], ["Ga", 0.6636, 0.8308, 0.6085], ["Ga", 0.4943, 0.9928, 0.5947], ["Ga", 0.6597, 0.3254, 0.6043], ["Ga", 0.8313, 0.6584, 0.6049], ["Ga", 0.8317, 0.164, 0.6047], ["N", 0.166, 0.6606, 0.5896], ["N", 0.3298, 0.997, 0.5887], ["N", 0.1614, 0.1576, 0.59], ["N", 0.3298, 0.4881, 0.5904], ["N", 0.4978, 0.8262, 0.5906], ["N", 0.4957, 0.327, 0.5905], ["N", 0.6625, 0.6626, 0.5926], ["N", 0.8273, 0.9952, 0.591], ["N", 0.6636, 0.1611, 0.5897], ["N", 0.8306, 0.4909, 0.591], ["N", 0.9947, 0.8266, 0.5898], ["N", 0.9967, 0.3301, 0.5906], ["Ga", 0.1661, 0.6648, 0.548], ["Ga", 0.331, 0.0005, 0.5467], ["Ga", 0.1657, 0.1657, 0.5483], ["Ga", 0.3331, 0.4971, 0.5486], ["Ga", 0.5005, 0.8297, 0.5476], ["Ga", 0.4994, 0.3333, 0.5487], ["Ga", 0.6658, 0.666, 0.5497], ["Ga", 0.8323, 0.999, 0.5489], ["Ga", 0.669, 0.1687, 0.5472], ["Ga", 0.8338, 0.4994, 0.5488], ["Ga", 0.9983, 0.8325, 0.5481], ["Ga", 0.0002, 0.3338, 0.5487], ["N", 0.0, 0.5, 0.5342], ["N", 0.1667, 0.8333, 0.5342], ["N", 0.0, 0.0, 0.5342], ["N", 0.1667, 0.3333, 0.5342], ["N", 0.3333, 0.6667, 0.5342], ["N", 0.3333, 0.1667, 0.5342], ["N", 0.5, 0.5, 0.5342], ["N", 0.6667, 0.8333, 0.5342], ["N", 0.5, 0.0, 0.5342], ["N", 0.6667, 0.3333, 0.5342], ["N", 0.8333, 0.6667, 0.5342], ["N", 0.8333, 0.1667, 0.5342], ["Ga", 0.0, 0.5, 0.4921], ["Ga", 0.1667, 0.8333, 0.4921], ["Ga", 0.0, 0.0, 0.4921], ["Ga", 0.1667, 0.3333, 0.4921], ["Ga", 0.3333, 0.6667, 0.4921], ["Ga", 0.3333, 0.1667, 0.4921], ["Ga", 0.5, 0.5, 0.4921], ["Ga", 0.6667, 0.8333, 0.4921], ["Ga", 0.5, 0.0, 0.4921], ["Ga", 0.6667, 0.3333, 0.4921], ["Ga", 0.8333, 0.6667, 0.4921], ["Ga", 0.8333, 0.1667, 0.4921], ["N", 0.1667, 0.6667, 0.4783], ["N", 0.3333, 1.0, 0.4783], ["N", 0.1667, 0.1667, 0.4783], ["N", 0.3333, 0.5, 0.4783], ["N", 0.5, 0.8333, 0.4783], ["N", 0.5, 0.3333, 0.4783], ["N", 0.6667, 0.6667, 0.4783], ["N", 0.8333, 1.0, 0.4783], ["N", 0.6667, 0.1667, 0.4783], ["N", 0.8333, 0.5, 0.4783], ["N", 0.0, 0.8333, 0.4783], ["N", 1.0, 0.3333, 0.4783], ["Ga", 0.1667, 0.6667, 0.4362], ["Ga", 0.3333, 1.0, 0.4362], ["Ga", 0.1667, 0.1667, 0.4362], ["Ga", 0.3333, 0.5, 0.4362], ["Ga", 0.5, 0.8333, 0.4362], ["Ga", 0.5, 0.3333, 0.4362], ["Ga", 0.6667, 0.6667, 0.4362], ["Ga", 0.8333, 1.0, 0.4362], ["Ga", 0.6667, 0.1667, 0.4362], ["Ga", 0.8333, 0.5, 0.4362], ["Ga", 0.0, 0.8333, 0.4362], ["Ga", 1.0, 0.3333, 0.4362], ["N", 0.0, 0.5, 0.4224], ["N", 0.1667, 0.8333, 0.4224], ["N", 0.0, 0.0, 0.4224], ["N", 0.1667, 0.3333, 0.4224], ["N", 0.3333, 0.6667, 0.4224], ["N", 0.3333, 0.1667, 0.4224], ["N", 0.5, 0.5, 0.4224], ["N", 0.6667, 0.8333, 0.4224], ["N", 0.5, 0.0, 0.4224], ["N", 0.6667, 0.3333, 0.4224], ["N", 0.8333, 0.6667, 0.4224], ["N", 0.8333, 0.1667, 0.4224], ["Ga", 0.0, 0.5, 0.3803], ["Ga", 0.1667, 0.8333, 0.3803], ["Ga", 0.0, 0.0, 0.3803], ["Ga", 0.1667, 0.3333, 0.3803], ["Ga", 0.3333, 0.6667, 0.3803], ["Ga", 0.3333, 0.1667, 0.3803], ["Ga", 0.5, 0.5, 0.3803], ["Ga", 0.6667, 0.8333, 0.3803], ["Ga", 0.5, 0.0, 0.3803], ["Ga", 0.6667, 0.3333, 0.3803], ["Ga", 0.8333, 0.6667, 0.3803], ["Ga", 0.8333, 0.1667, 0.3803], ["N", 0.1667, 0.6667, 0.3665], ["N", 0.3333, 1.0, 0.3665], ["N", 0.1667, 0.1667, 0.3665], ["N", 0.3333, 0.5, 0.3665], ["N", 0.5, 0.8333, 0.3665], ["N", 0.5, 0.3333, 0.3665], ["N", 0.6667, 0.6667, 0.3665], ["N", 0.8333, 1.0, 0.3665], ["N", 0.6667, 0.1667, 0.3665], ["N", 0.8333, 0.5, 0.3665], ["N", 0.0, 0.8333, 0.3665], ["N", 1.0, 0.3333, 0.3665], ["H", 0.3333, 1.0, 0.3446], ["H", 0.1667, 0.1667, 0.3446], ["H", 0.3333, 0.5, 0.3446], ["H", 0.5, 0.8333, 0.3446], ["H", 0.6667, 0.6667, 0.3446], ["H", 0.6667, 0.1667, 0.3446], ["H", 0.8333, 0.5, 0.3446], ["H", 0.0, 0.8333, 0.3446], ["H", 1.0, 0.3333, 0.3446], ["Ga", 0.0119, 0.5103, 0.0011], ["Ga", 0.1651, 0.8352, 0.0027], ["Ga", 0.0009, 0.9956, 0.9947], ["Ga", 0.1949, 0.3499, 0.9969], ["Ga", 0.3407, 0.6848, 0.9992], ["Ga", 0.335, 0.1684, 0.0051], ["Ga", 0.4809, 0.4968, 0.9959], ["Ga", 0.6672, 0.8387, 0.9983], ["Ga", 0.511, 0.0234, 0.0004], ["Ga", 0.6833, 0.3566, 0.0], ["Ga", 0.8076, 0.639, 0.9997], ["Ga", 0.8447, 0.1779, 0.9991], ["N", 0.1741, 0.6754, 0.0152], ["N", 0.334, 0.0031, 0.0154], ["N", 0.1655, 0.1663, 0.0116], ["N", 0.3373, 0.5196, 0.0158], ["N", 0.5075, 0.8513, 0.0129], ["N", 0.5018, 0.3379, 0.0128], ["N", 0.6551, 0.6633, 0.0119], ["N", 0.8405, 0.0058, 0.0117], ["N", 0.6805, 0.1846, 0.0135], ["N", 0.8472, 0.5052, 0.0174], ["N", 0.9869, 0.8249, 0.0114], ["N", 0.0168, 0.3419, 0.0116], ["Ga", 0.1681, 0.6668, 0.0563], ["Ga", 0.3337, 0.9995, 0.057], ["Ga", 0.1641, 0.1663, 0.0552], ["Ga", 0.3339, 0.5027, 0.0562], ["Ga", 0.5006, 0.8349, 0.0551], ["Ga", 0.5015, 0.3356, 0.0558], ["Ga", 0.664, 0.666, 0.0547], ["Ga", 0.8346, 0.0007, 0.0544], ["Ga", 0.6693, 0.1695, 0.0555], ["Ga", 0.8354, 0.5008, 0.0576], ["Ga", 0.9964, 0.8317, 0.0546], ["Ga", 0.0032, 0.335, 0.0546], ["N", 0.0, 0.5, 0.0697], ["N", 0.1667, 0.8333, 0.0697], ["N", 0.0, 0.0, 0.0697], ["N", 0.1667, 0.3333, 0.0697], ["N", 0.3333, 0.6667, 0.0697], ["N", 0.3333, 0.1667, 0.0697], ["N", 0.5, 0.5, 0.0697], ["N", 0.6667, 0.8333, 0.0697], ["N", 0.5, 0.0, 0.0697], ["N", 0.6667, 0.3333, 0.0697], ["N", 0.8333, 0.6667, 0.0697], ["N", 0.8333, 0.1667, 0.0697], ["Ga", 0.0, 0.5, 0.1118], ["Ga", 0.1667, 0.8333, 0.1118], ["Ga", 0.0, 0.0, 0.1118], ["Ga", 0.1667, 0.3333, 0.1118], ["Ga", 0.3333, 0.6667, 0.1118], ["Ga", 0.3333, 0.1667, 0.1118], ["Ga", 0.5, 0.5, 0.1118], ["Ga", 0.6667, 0.8333, 0.1118], ["Ga", 0.5, 0.0, 0.1118], ["Ga", 0.6667, 0.3333, 0.1118], ["Ga", 0.8333, 0.6667, 0.1118], ["Ga", 0.8333, 0.1667, 0.1118], ["N", 0.1667, 0.6667, 0.1256], ["N", 0.3333, 1.0, 0.1256], ["N", 0.1667, 0.1667, 0.1256], ["N", 0.3333, 0.5, 0.1256], ["N", 0.5, 0.8333, 0.1256], ["N", 0.5, 0.3333, 0.1256], ["N", 0.6667, 0.6667, 0.1256], ["N", 0.8333, 1.0, 0.1256], ["N", 0.6667, 0.1667, 0.1256], ["N", 0.8333, 0.5, 0.1256], ["N", 0.0, 0.8333, 0.1256], ["N", 1.0, 0.3333, 0.1256], ["Ga", 0.1667, 0.6667, 0.1677], ["Ga", 0.3333, 1.0, 0.1677], ["Ga", 0.1667, 0.1667, 0.1677], ["Ga", 0.3333, 0.5, 0.1677], ["Ga", 0.5, 0.8333, 0.1677], ["Ga", 0.5, 0.3333, 0.1677], ["Ga", 0.6667, 0.6667, 0.1677], ["Ga", 0.8333, 1.0, 0.1677], ["Ga", 0.6667, 0.1667, 0.1677], ["Ga", 0.8333, 0.5, 0.1677], ["Ga", 0.0, 0.8333, 0.1677], ["Ga", 1.0, 0.3333, 0.1677], ["N", 0.0, 0.5, 0.1815], ["N", 0.1667, 0.8333, 0.1815], ["N", 0.0, 0.0, 0.1815], ["N", 0.1667, 0.3333, 0.1815], ["N", 0.3333, 0.6667, 0.1815], ["N", 0.3333, 0.1667, 0.1815], ["N", 0.5, 0.5, 0.1815], ["N", 0.6667, 0.8333, 0.1815], ["N", 0.5, 0.0, 0.1815], ["N", 0.6667, 0.3333, 0.1815], ["N", 0.8333, 0.6667, 0.1815], ["N", 0.8333, 0.1667, 0.1815], ["Ga", 0.0, 0.5, 0.2236], ["Ga", 0.1667, 0.8333, 0.2236], ["Ga", 0.0, 0.0, 0.2236], ["Ga", 0.1667, 0.3333, 0.2236], ["Ga", 0.3333, 0.6667, 0.2236], ["Ga", 0.3333, 0.1667, 0.2236], ["Ga", 0.5, 0.5, 0.2236], ["Ga", 0.6667, 0.8333, 0.2236], ["Ga", 0.5, 0.0, 0.2236], ["Ga", 0.6667, 0.3333, 0.2236], ["Ga", 0.8333, 0.6667, 0.2236], ["Ga", 0.8333, 0.1667, 0.2236], ["N", 0.1667, 0.6667, 0.2374], ["N", 0.3333, 1.0, 0.2374], ["N", 0.1667, 0.1667, 0.2374], ["N", 0.3333, 0.5, 0.2374], ["N", 0.5, 0.8333, 0.2374], ["N", 0.5, 0.3333, 0.2374], ["N", 0.6667, 0.6667, 0.2374], ["N", 0.8333, 1.0, 0.2374], ["N", 0.6667, 0.1667, 0.2374], ["N", 0.8333, 0.5, 0.2374], ["N", 0.0, 0.8333, 0.2374], ["N", 1.0, 0.3333, 0.2374], ["H", 0.3333, 1.0, 0.2593], ["H", 0.1667, 0.1667, 0.2593], ["H", 0.3333, 0.5, 0.2593], ["H", 0.5, 0.8333, 0.2593], ["H", 0.6667, 0.6667, 0.2593], ["H", 0.6667, 0.1667, 0.2593], ["H", 0.8333, 0.5, 0.2593], ["H", 0.0, 0.8333, 0.2593], ["H", 1.0, 0.3333, 0.2593], ["O", 0.5838, 0.5576, 0.7848], ["O", 0.8768, 0.2657, 0.7857], ["Tb", 0.3524, 0.419, 0.7969], ["Tb", 0.2175, 0.2187, 0.7328], ["Tb", 0.3791, 0.8266, 0.7923], ["O", 0.1623, 0.0851, 0.8155], ["O", 0.6135, 0.9175, 0.7934], ["Tb", 0.5517, 0.1926, 0.8734], ["Tb", 0.6683, 0.4157, 0.7991], ["O", 0.0166, 0.8038, 0.8523], ["O", 0.642, 0.2951, 0.6439], ["O", 0.4508, 0.0145, 0.8286], ["Ta", 0.5399, 0.5419, 0.8784], ["Tb", 0.8893, 0.3769, 0.9315], ["O", 0.1106, 0.769, 0.7019], ["Tb", 0.3749, 0.1241, 0.7956], ["O", 0.4526, 0.3085, 0.8249], ["Tb", 0.5412, 0.309, 0.941], ["O", 0.0184, 0.5167, 0.6459], ["Tb", 0.2827, 0.5309, 0.933], ["O", 0.8695, 0.8838, 0.8115], ["O", 0.8924, 0.5792, 0.8088], ["O", 0.7298, 0.9201, 0.8929], ["O", 0.6249, 0.2484, 0.6992], ["O", 0.1397, 0.3296, 0.8301], ["Tb", 0.2592, 0.2197, 0.8544], ["O", 0.3166, 0.1415, 0.9346], ["O", 0.202, 0.7308, 0.8252], ["O", 0.4997, 0.0897, 0.964], ["O", 0.1768, 0.3578, 0.7664], ["O", 0.0277, 0.4787, 0.8508], ["Tb", 0.6358, 0.7505, 0.8087], ["N", 0.6803, 0.7564, 0.725], ["O", 0.6746, 0.265, 0.9128], ["O", 0.9259, 0.422, 0.7131], ["N", 0.4969, 0.6405, 0.906], ["Ta", 0.5293, 0.8197, 0.8881], ["O", 0.9369, 0.7933, 0.7564], ["O", 0.0948, 0.6021, 0.7613], ["Ta", 0.8714, 0.8968, 0.7355], ["O", 0.3165, 0.1389, 0.6439], ["O", 0.2881, 0.0993, 0.7048], ["O", 0.1798, 0.8368, 0.64], ["O", 0.4956, 0.9734, 0.8954], ["O", 0.5941, 0.1938, 0.7796], ["O", 0.4108, 0.3996, 0.7066], ["Tb", 0.1427, 0.9652, 0.669], ["O", 0.3339, 0.6351, 0.6421], ["Tb", 0.5947, 0.5181, 0.7353], ["Tb", 0.8885, 0.9147, 0.8598], ["O", 0.3731, 0.6265, 0.8043], ["O", 0.6725, 0.8509, 0.9594], ["Tb", 0.2643, 0.5878, 0.848], ["O", 0.5322, 0.7721, 0.8504], ["O", 0.9763, 0.9771, 0.6439], ["O", 0.8324, 0.639, 0.644], ["O", 0.3227, 0.0892, 0.875], ["O", 0.9141, 0.5671, 0.9057], ["O", 0.3815, 0.468, 0.855], ["O", 0.2382, 0.9217, 0.7745], ["Tb", 0.2421, 0.8703, 0.865], ["O", 0.7111, 0.649, 0.858], ["O", 0.1703, 0.8439, 0.9637], ["Tb", 0.9564, 0.1387, 0.6726], ["O", 0.8155, 0.168, 0.6441], ["N", 0.7229, 0.4915, 0.9659], ["Tb", 0.0215, 0.4798, 0.8008], ["Tb", 0.5193, 0.8161, 0.7113], ["Tb", 0.9711, 0.6992, 0.9426], ["Tb", 0.9375, 0.6176, 0.733], ["Tb", 0.4664, 0.2818, 0.675], ["O", 0.4263, 0.8564, 0.746], ["O", 0.413, 0.911, 0.6851], ["Tb", 0.9907, 0.2744, 0.8677], ["O", 0.7394, 0.4469, 0.7534], ["N", 0.0069, 0.9829, 0.9516], ["Tb", 0.2117, 0.7002, 0.6674], ["O", 0.0722, 0.3828, 0.9096], ["O", 0.9761, 0.0757, 0.7539], ["Tb", 0.9948, 0.1395, 0.7991], ["O", 0.3906, 0.2883, 0.7644], ["O", 0.7597, 0.5701, 0.7], ["N", 0.3385, 0.4114, 0.9645], ["N", 0.062, 0.1007, 0.888], ["Tb", 0.7359, 0.2474, 0.7388], ["O", 0.1212, 0.2981, 0.7019], ["O", 0.4813, 0.46, 0.6464], ["Tb", 0.3542, 0.9128, 0.9387], ["Tb", 0.0336, 0.8188, 0.8025], ["Tb", 0.6194, 0.0879, 0.6695], ["Tb", 0.1341, 0.4672, 0.7312], ["Tb", 0.3027, 0.4561, 0.6697], ["O", 0.7267, 0.058, 0.7047], ["Tb", 0.2882, 0.9197, 0.7271], ["O", 0.019, 0.5413, 0.9616], ["O", 0.1347, 0.2928, 0.6436], ["O", 0.3027, 0.613, 0.7025], ["Tb", 0.8232, 0.4553, 0.6696], ["Tb", 0.885, 0.5645, 0.8596], ["O", 0.8516, 0.1936, 0.9592], ["Ta", 0.1383, 0.0371, 0.9198], ["O", 0.6595, 0.8404, 0.6483], ["O", 0.7202, 0.3201, 0.8415], ["N", 0.955, 0.9392, 0.6995], ["O", 0.3429, 0.7183, 0.9588], ["Tb", 0.6843, 0.119, 0.8139], ["O", 0.5213, 0.3786, 0.894], ["O", 0.3088, 0.719, 0.8873], ["Tb", 0.7739, 0.7576, 0.6724], ["O", 0.1366, 0.8676, 0.9095], ["O", 0.8552, 0.0957, 0.8396], ["Tb", 0.8261, 0.0111, 0.9361]]}, "definitions": "The barrier for holes is the channel's valence edge less the insulator's, and that for electrons is the insulator's conduction edge less the channel's. By our own rule, the glass's valence edge passes over one filled level for every 20 anions, which in oxides usually puts it 0.2 to 0.7 eV under the highest, and with nitrogen can put it further. Its conduction edge passes over up to as many empty levels that are spread over fewer than ten atoms.", "run_times": ["r²SCAN and HSE06 on the channel's crystal in our DFT code (4 atoms): 11 s on 16 vCPUs (Intel Xeon).", "melt, quench and vibrations of the glass with PET-MAD, 6 runs (101 atoms): 936 to 1,481 s each on 4 vCPUs (AMD EPYC, Intel Xeon).", "r²SCAN relaxation of the glass in our DFT code, 6 runs (101 atoms): 205 to 539 s each on 16 vCPUs (AMD EPYC, Intel Xeon).", "levels of the glass in our DFT code, once with HSE06 and twice with dielectric-dependent PBE0, 6 runs (101 atoms): 246 to 624 s each on 16 vCPUs (AMD EPYC, Intel Xeon).", "melt and quench of the insulator on the channel with PET-MAD, 10 runs (280 atoms): 684 to 1,571 s each on 16 vCPUs (AMD EPYC, Intel Xeon).", "r²SCAN relaxation of the stack in our DFT code, 10 runs (370 atoms): 398 to 1,507 s each on 16 vCPUs (AMD EPYC, Intel Xeon)."]}